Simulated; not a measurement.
{"formula": "WCoB", "space_group": "P2_1/m", "property": "plasma frequency and Fermi velocity", "method": {"name": "r²SCAN", "program": "The DFT code and BoltzTraP2 26.3.1", "known_error": "In our tests on 28 metals, its plasma frequencies missed the measured ones by 13% in the median and were mostly too high, most of all in the magnets Fe and FeSn, at 1.7 and 2.6 times the measured."}, "notes": ["BoltzTraP2 interpolated the bands from 2289 irreducible k-points. The sums over the Fermi surface are at 300 K, without spin–orbit coupling. The plasma frequency is Drude's, unscreened. All electrons are taken to have one mean free path λ, which isn't calculated. Correlations that make electrons heavier are left out.", "The remaining notes are on the crystal's structure and ground state.", "r²SCAN puts the magnetic metals Cr, Fe and Co too low in energy beside many of their compounds, so one that has been made can seem unstable, most of all where that element is among its competing phases."], "structure": {"cell": {"a": 5.723, "b": 3.238, "c": 9.828, "beta": 90.48}, "sites": [["W", "2e", 0.0273, 0.25, 0.2117], ["W", "2e", 0.5313, 0.25, 0.1179], ["W", "2e", 0.6508, 0.25, 0.4216], ["Co", "2e", 0.0059, 0.25, 0.5901], ["Co", "2e", 0.1448, 0.25, 0.9622], ["Co", "2e", 0.6367, 0.25, 0.7039], ["B", "2e", 0.233, 0.25, 0.4196], ["B", "2e", 0.2683, 0.25, 0.7504], ["B", "2e", 0.7666, 0.25, 0.9162]], "relaxed_in": "r²SCAN", "starting_structure": "a calculated one from the Alexandria database"}, "values": {"plasma_frequency_eV": 2.29, "rms_fermi_velocity_1e5_m_per_s": 2.11, "resistivity_times_mean_free_path_1e-16_ohm_m2": 21.7, "lowest_plasma_frequency_eV": 1.59, "highest_plasma_frequency_eV": 3.16, "resistivity_times_mean_free_path_along_best_axis_1e-16_ohm_m2": 12.1, "resistivity_times_mean_free_path_along_worst_axis_1e-16_ohm_m2": 40.4}, "ground_state": {"method": "r²SCAN", "program": "dft", "energy_above_hull_meV_per_atom": 44, "magnetic_order": "none"}, "notes_on_the_results": {"notes": ["The plasma frequency is 3.16 eV along b, 1.79 at 15° from the normal to the bc plane and 1.59 at 15° from c, with a root mean square of 2.29. On their own k-mesh, these sums have 0.46 states per eV and atom at the Fermi level.", "The resistivity times λ is 12.1 × 10⁻¹⁶ Ω m² along b, 32.5 at 11° from the normal to the bc plane and 40.4 at 11° from c, with a harmonic mean of 21.7.", "The remaining notes are on the crystal's structure and ground state.", "The crystal lies 44 meV per atom above another structure of this formula, a measured one (COD 1511056) in space group Pnma."]}, "run_times": {"this_property": ["r²SCAN single point with band energies, 9 runs (18 atoms, 240 k-points): from 30 s (bands at 114 k-points) to 83 s (bands at 763 k-points) on 16 vCPUs (Intel Xeon), summing to 7.3 min.", "BoltzTraP2, band interpolation and Boltzmann transport, 4 runs (18 atoms, 10 bands): from 4 s (114 irreducible k-points) to 34 s (2,289 irreducible k-points) on 4 vCPUs (AMD EPYC), summing to 49 s.", "Together these used 2.0 vCPU-hours."]}}